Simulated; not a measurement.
{"formula": "Li4AmAs2", "space_group": "R-3m", "property": "plasma frequency and Fermi velocity", "method": {"name": "r²SCAN", "program": "The DFT code and BoltzTraP2 26.3.1", "known_error": "In our tests on 28 metals, its plasma frequencies missed the measured ones by 13% in the median and were mostly too high, most of all in the magnets Fe and FeSn, at 1.7 and 2.6 times the measured."}, "notes": ["BoltzTraP2 interpolated the bands from 438 irreducible k-points. The sums over the Fermi surface are at 300 K, without spin–orbit coupling. The plasma frequency is Drude's, unscreened. All electrons are taken to have one mean free path λ, which isn't calculated. Correlations that make electrons heavier are left out.", "In reality an actinide's 5f bands are much changed by spin–orbit coupling and by correlation, which are left out, so these figures are only a rough guide wherever those bands reach the Fermi level.", "These are the figures of the magnetic order that is given, and can change much with that order.", "The remaining notes are on the crystal's structure and ground state.", "Nearly all the compounds of Am from which the hull is built are copies of like elements' compounds, so a missing competing phase is likelier than usual.", "A partly filled 5f shell has several states in r²SCAN, and a calculation can end in one that is up to 0.1 eV per atom above the lowest, with another gap and another ranking of the magnetic orders. In our tests, r²SCAN's volumes for metals with moments on americium ran from 4 to 15% too large. In our tests against measurement, r²SCAN bound trivalent americium too weakly, by about 0.8 eV for each Am atom, and tetravalent by 0.4. So it can make americium divalent where it really isn't.", "The ground state's moments on americium are the spins alone, without the orbital moments that spin–orbit coupling brings. In trivalent americium, the usual kind, the orbital moment cancels the spin, so americium may really have no moment.", "DFT can miss strong correlation in the 5f bands of americium, so the real states at the Fermi level may be quite different.", "r²SCAN can give a metal moments that are too large, or that the real one lacks, and can choose the wrong order."], "caution": "Some of these results are doubtful; see the notes after them.", "structure": {"cell": {"a": 4.343, "c": 23.509}, "sites": [["Li", "6c", 0, 0, 0.1377], ["Li", "6c", 0, 0, 0.4266], ["Am", "3a", 0, 0, 0], ["As", "6c", 0, 0, 0.2497]], "relaxed_in": "r²SCAN", "starting_structure": "a guess, made by putting other elements into another crystal's structure, with its cell estimated from like compounds, by learned potentials and a fit to DFT's volumes"}, "values": {"plasma_frequency_eV": 1.49, "rms_fermi_velocity_1e5_m_per_s": 3.17, "resistivity_times_mean_free_path_1e-16_ohm_m2": 75.4, "lowest_plasma_frequency_eV": 1.29, "highest_plasma_frequency_eV": 1.58, "resistivity_times_mean_free_path_along_best_axis_1e-16_ohm_m2": 64.1, "resistivity_times_mean_free_path_along_worst_axis_1e-16_ohm_m2": 117, "spin_polarisation_of_current_percent": 100}, "ground_state": {"method": "r²SCAN", "program": "dft", "energy_above_hull_meV_per_atom": 8, "magnetic_order": "ferromagnetic"}, "notes_on_the_results": {"notes": ["The plasma frequency is 1.58 eV in the ab plane and 1.29 along c, with a root mean square of 1.49.", "The resistivity times λ is 64.1 × 10⁻¹⁶ Ω m² in the ab plane and 117 along c, with a harmonic mean of 75.4.", "The mean plasma frequency is 1.49 eV for the majority spin and 0.00 eV for the minority spin, which add in squares. In these sums the two spins have 0.15 and 0.00 states per eV and atom. With one relaxation time, the current's spin polarisation is 100%, in favour of the majority spin.", "In this method it has few carriers, whose number rests on a slight overlap of the bands, so these figures are only rough.", "The remaining notes are on the crystal's structure and ground state.", "Spin–orbit coupling takes the ground state's density of states at the Fermi level from 0.17 to 0.38 per eV per atom."]}, "run_times": {"this_property": ["r²SCAN single point with band energies, 5 runs (7 atoms, 864 k-points, spin-polarised): from 31 s (bands at 66 k-points) to 73 s (bands at 169 k-points) on 16 vCPUs (Intel Xeon), summing to 3.5 min.", "BoltzTraP2, band interpolation and Boltzmann transport, 3 runs (7 atoms, 7 bands): from 5 s (438 irreducible k-points) to 7 s (66 irreducible k-points) on 4 vCPUs (AMD EPYC), summing to 18 s.", "Together these used 57 vCPU-minutes."]}}